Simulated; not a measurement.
{"material": "amorphous SiO₂/largely crystalline HfO₂ with an oxide layer of 75% Ac and 25% Y", "family": "dipole layers between amorphous silica and largely crystalline hafnia", "design": {"dopant": "Y", "codopant": "Ac", "share": 75}, "added_cations_1e14_per_cm2": {"Ac": 5.44, "Y": 1.81}, "method": "Learned potentials made this structure. NEP89 quenched the two films, and PET-MAD relaxed them, and then, with every mass set to 25 u, melted the middle of the stack at 5000 K, held it at 3200 K for 4.5 ps, cooled it to 1400 K in 9 ps and then to 100 K, and relaxed it. r²SCAN at 500 eV (PAW, Γ point, dipole correction) then relaxed it for up to 12 steps, towards 0.12 eV/Å. Atoms tagged 0 stayed where the potentials put them, and those tagged 2 moved as one body. The undoped stacks' and crystalline oxides' values were calculated beforehand in the DFT code, with the same PAW files. A threshold shift is the vacuum step of a blank, which is the same stack with a layer of HfO₂, less this stack's.", "check_against_measurements": "This method missed its check: for six elements, differences between mean shifts were 0.32 V off, where 0.25 was allowed and predicting no change gives 0.44. That supports a large change's direction, and not its size. The other quantities are unchecked. No measured shift was compared for Ac. Measured with Y alone, in other stacks: −0.14 V for 0.1 nm of its oxide, and −0.22 V for 0.7 nm (Zheng et al., IEEE Transactions on Electron Devices, 2022).", "limits": "There is no silicon channel, gate metal or fixed charge, and the layer was put at the interface by hand. The potentials have no explicit long-range electrostatics. PET-MAD's energies favour large dipoles more than r²SCAN's do, so it probably exaggerates differences between layers. The slab's free faces can set its gap. The melt's height is fixed by an assumed volume for each oxide, which the added thickness mostly repeats.", "note": "This is one small glass. Its step scatters from glass to glass by 0.6 to 1.2 V, depending on the layer, so only the mean of many is a prediction. A state's shares are as the DFT code divides it among the atoms, and another division would give other shares.", "zero_of_the_shifts": "The blank only adds HfO₂ to HfO₂, which should shift nothing, yet its vacuum step lies 0.26 ± 0.05 V from that of the stack with no layer, for an unknown cause. So the zero of these shifts is unsure by about that much, and those from the blank were mostly more negative than the measured ones.", "threshold_shift_of_all_cells_V": {"mean": -0.555, "standard_error": 0.07, "cells": 128, "mean_from_the_stack_with_no_layer": -0.291}, "r2SCAN": {"vacuum_step_hafnia_less_silica_eV": -0.028, "slab_gap_eV": 3.784, "highest_filled_state_shares": {"O": 0.95, "Si": 0.0, "Hf": 0.01, "Ac": 0.04, "Y": 0.0}, "lowest_empty_state_shares": {"O": 0.68, "Si": 0.2, "Hf": 0.03, "Ac": 0.09, "Y": 0.01}, "threshold_shift_V": -0.999, "largest_force_left_eV_per_angstrom": 1.111, "dopants": {"Ac": {"effective_coordination_number": 5.16, "oxygen_bond_angstrom": 2.521, "share_of_its_oxygens_on_Si": 0.43, "share_of_its_oxygens_on_Hf": 0.48}, "Y": {"effective_coordination_number": 5.92, "oxygen_bond_angstrom": 2.294, "share_of_its_oxygens_on_Si": 0.38, "share_of_its_oxygens_on_Hf": 0.69}}, "Si_O_Si_bridges": 43, "oxygens_on_one_Si": 10, "O_O_bonds": 0}, "structure_from_the_learned_potentials": {"cell_angstrom": [10.5, 10.5, 30.0], "elements": "O Si O Si O O O O O O Si O Si O O O O Si O Si O O O Si O O Si O O O O Si Si Si O O Si O Si O O O O O O O Si Si Si O Si O Si Si O Si O O O O Si O Si Si O O O O O O Si O O Hf O O O O O O O Hf O O Hf O O Hf Hf Hf Hf O O O O O Hf O O O O O Hf O Hf Hf Hf O Hf O Hf Hf O O O Hf O Hf Hf O O O O Hf O O O O O O Hf O O Hf O O Hf O O Hf Hf O O O O Ac O O O O Ac O O O O O Ac Ac O Ac Y Ac O Y", "tags": "10001100010110110101101110011001111100011100111000100111100001000000010011211212221112221112221121211221212112211211211221221222211222112112221111111111111111111111", "positions_angstrom": [[1.831, 5.962, 10.99], [8.499, 0.38, 6.597], [6.005, 5.307, 8.19], [9.253, 5.872, 7.132], [7.684, 2.096, 12.346], [6.873, 3.515, 10.14], [2.183, 1.842, 8.378], [8.112, 10.235, 8.041], [0.698, 2.908, 6.458], [6.089, 9.018, 9.456], [9.8, 2.844, 7.305], [8.082, 8.102, 10.715], [0.988, 1.866, 9.492], [5.594, 0.103, 7.571], [2.854, 3.783, 12.118], [9.838, 10.141, 12.135], [1.512, 9.627, 8.047], [6.492, 8.37, 10.873], [10.091, 1.973, 8.641], [9.299, 7.336, 9.97], [4.378, 4.205, 9.958], [7.318, 10.379, 5.585], [6.769, 0.939, 9.976], [4.361, 3.72, 11.498], [4.986, 2.497, 14.243], [7.854, 5.862, 6.3], [1.434, 7.113, 6.283], [1.624, 8.74, 11.996], [5.116, 4.795, 12.488], [1.994, 0.681, 6.018], [9.397, 4.352, 7.671], [2.447, 7.442, 11.322], [0.432, 9.631, 11.126], [1.474, 4.418, 11.452], [9.867, 7.064, 13.411], [6.082, 9.233, 12.164], [5.011, 2.874, 6.382], [5.503, 6.865, 6.082], [4.252, 7.87, 6.09], [10.5, 8.464, 10.056], [2.956, 8.171, 9.97], [1.08, 0.513, 10.431], [9.069, 6.907, 8.396], [4.816, 9.271, 5.374], [9.575, 6.044, 10.93], [1.94, 1.463, 13.758], [6.764, 2.14, 11.063], [2.5, 8.381, 8.438], [2.096, 2.129, 6.774], [8.59, 2.023, 6.575], [5.106, 6.47, 12.527], [5.71, 4.23, 5.801], [5.738, 3.947, 9.066], [9.588, 5.725, 12.565], [8.302, 4.952, 13.116], [5.834, 1.519, 15.288], [0.36, 4.569, 12.633], [1.685, 7.072, 7.903], [0.053, 6.23, 6.164], [9.991, 10.393, 6.291], [1.025, 9.971, 6.517], [5.1, 2.266, 11.553], [6.66, 10.376, 8.753], [6.28, 5.552, 6.589], [3.852, 8.416, 7.557], [5.303, 1.534, 5.5], [3.381, 3.003, 6.348], [5.571, 2.79, 7.927], [1.128, 8.597, 5.688], [1.072, 3.258, 10.384], [5.718, 0.02, 5.948], [2.946, 6.941, 5.597], [2.981, 0.298, 18.855], [4.365, 9.292, 19.499], [6.4, 9.301, 22.806], [9.259, 4.673, 18.327], [10.025, 7.206, 16.601], [6.398, 4.054, 22.807], [6.101, 0.172, 18.94], [8.151, 3.728, 24.618], [8.15, 8.98, 24.619], [4.648, 5.168, 23.101], [9.65, 0.18, 18.696], [1.216, 0.165, 21.03], [9.927, 1.001, 20.515], [9.899, 9.302, 22.802], [1.157, 1.286, 24.566], [8.149, 10.417, 23.093], [3.302, 0.051, 16.712], [2.743, 1.465, 20.428], [8.171, 3.247, 17.264], [9.902, 1.328, 22.612], [4.651, 1.286, 24.565], [2.897, 4.055, 22.808], [6.014, 8.289, 20.078], [7.761, 4.864, 16.17], [4.651, 10.416, 23.094], [4.556, 0.261, 20.98], [1.148, 3.726, 24.626], [2.625, 6.131, 15.316], [9.509, 9.974, 14.808], [6.4, 6.578, 22.616], [2.899, 7.832, 24.197], [6.066, 5.679, 18.54], [2.899, 2.579, 24.193], [4.921, 4.056, 18.375], [9.9, 2.582, 24.194], [0.984, 2.198, 19.497], [8.418, 6.51, 17.306], [1.145, 8.979, 24.62], [1.149, 5.167, 23.1], [9.751, 4.447, 20.232], [1.3, 10.084, 16.734], [2.902, 1.332, 22.605], [6.092, 0.116, 14.542], [2.906, 6.011, 20.392], [4.645, 3.726, 24.621], [6.576, 6.426, 20.367], [0.633, 1.235, 17.606], [9.903, 4.051, 22.807], [8.142, 1.289, 24.563], [1.101, 5.126, 20.867], [1.156, 6.539, 24.569], [1.148, 10.418, 23.092], [3.071, 7.853, 19.887], [2.904, 6.582, 22.613], [2.898, 9.306, 22.811], [9.899, 6.578, 22.616], [8.151, 6.538, 24.571], [8.131, 5.252, 20.988], [6.219, 1.527, 20.305], [6.398, 1.329, 22.607], [4.651, 8.976, 24.619], [6.4, 7.83, 24.198], [4.441, 2.631, 19.936], [8.05, 0.135, 20.871], [9.9, 7.834, 24.195], [4.771, 5.44, 20.928], [3.37, 9.452, 15.0], [6.398, 2.581, 24.191], [8.151, 5.168, 23.098], [4.65, 6.535, 24.575], [3.235, 5.097, 18.66], [8.916, 2.696, 20.315], [4.879, 1.324, 16.561], [2.81, 3.634, 15.1], [8.237, 7.24, 19.186], [7.209, 2.371, 15.585], [6.727, 2.863, 18.653], [3.619, 7.159, 12.425], [7.686, 8.735, 14.162], [9.803, 2.286, 16.584], [2.279, 2.056, 16.79], [4.287, 8.966, 17.531], [5.862, 6.876, 11.162], [5.773, 6.657, 13.985], [9.932, 1.419, 13.705], [3.928, 0.19, 13.082], [4.826, 4.347, 16.398], [0.949, 8.15, 15.05], [7.82, 9.362, 19.003], [4.605, 6.924, 16.301], [7.17, 7.849, 16.478], [6.705, 4.23, 14.27]]}, "structure_after_r2SCAN": {"cell_angstrom": [10.5, 10.5, 30.0], "elements": "O Si O Si O O O O O O Si O Si O O O O Si O Si O O O Si O O Si O O O O Si Si Si O O Si O Si O O O O O O O Si Si Si O Si O Si Si O Si O O O O Si O Si Si O O O O O O Si O O Hf O O O O O O O Hf O O Hf O O Hf Hf Hf Hf O O O O O Hf O O O O O Hf O Hf Hf Hf O Hf O Hf Hf O O O Hf O Hf Hf O O O O Hf O O O O O O Hf O O Hf O O Hf O O Hf Hf O O O O Ac O O O O Ac O O O O O Ac Ac O Ac Y Ac O Y", "tags": "10001100010110110101101110011001111100011100111000100111100001000000010011211212221112221112221121211221212112211211211221221222211222112112221111111111111111111111", "positions_angstrom": [[1.812, 5.964, 10.88], [8.499, 0.38, 6.597], [6.005, 5.307, 8.19], [9.253, 5.872, 7.132], [7.472, 2.125, 12.391], [6.875, 3.513, 10.12], [2.183, 1.842, 8.378], [8.112, 10.235, 8.041], [0.698, 2.908, 6.458], [6.117, 9.003, 9.428], [9.8, 2.844, 7.305], [8.093, 8.05, 10.698], [0.977, 1.842, 9.498], [5.594, 0.103, 7.571], [2.839, 3.856, 12.052], [9.759, 9.987, 12.143], [1.512, 9.627, 8.047], [6.513, 8.333, 10.845], [10.091, 1.973, 8.641], [9.307, 7.305, 9.959], [4.362, 4.258, 9.899], [7.318, 10.379, 5.585], [6.767, 0.934, 9.97], [4.323, 3.757, 11.432], [4.913, 2.008, 14.065], [7.854, 5.862, 6.3], [1.434, 7.113, 6.283], [1.596, 8.663, 11.938], [5.144, 4.754, 12.437], [1.994, 0.681, 6.018], [9.397, 4.352, 7.671], [2.464, 7.406, 11.267], [0.377, 9.57, 11.124], [1.444, 4.436, 11.398], [9.716, 7.008, 13.297], [6.147, 9.227, 12.115], [5.011, 2.874, 6.382], [5.503, 6.865, 6.082], [4.252, 7.87, 6.09], [10.497, 8.435, 10.007], [2.994, 8.193, 9.951], [1.001, 0.479, 10.424], [9.069, 6.907, 8.396], [4.816, 9.271, 5.374], [9.579, 5.965, 10.826], [1.863, 1.525, 13.303], [6.68, 2.15, 11.031], [2.5, 8.381, 8.438], [2.096, 2.129, 6.774], [8.59, 2.023, 6.575], [5.155, 6.443, 12.478], [5.71, 4.23, 5.801], [5.738, 3.947, 9.066], [9.504, 5.653, 12.463], [8.253, 4.814, 12.916], [5.771, 1.252, 15.25], [0.353, 4.602, 12.582], [1.685, 7.072, 7.903], [0.053, 6.23, 6.164], [9.991, 10.393, 6.291], [1.025, 9.971, 6.517], [5.007, 2.278, 11.398], [6.66, 10.376, 8.753], [6.28, 5.552, 6.589], [3.852, 8.416, 7.557], [5.303, 1.534, 5.5], [3.381, 3.003, 6.348], [5.571, 2.79, 7.927], [1.128, 8.597, 5.688], [1.06, 3.253, 10.345], [5.718, 0.02, 5.948], [2.946, 6.941, 5.597], [3.227, -0.282, 18.433], [4.49, 8.701, 18.986], [6.438, 8.771, 22.336], [9.493, 4.255, 17.907], [10.374, 6.655, 16.364], [6.435, 3.524, 22.338], [6.165, -0.429, 18.484], [8.188, 3.198, 24.148], [8.187, 8.449, 24.149], [4.685, 4.638, 22.631], [9.587, -0.402, 18.212], [1.257, -0.395, 20.576], [10.009, 0.47, 19.989], [9.936, 8.772, 22.333], [1.194, 0.756, 24.096], [8.186, 9.887, 22.623], [3.44, -0.362, 16.334], [2.8, 0.865, 19.917], [8.342, 2.846, 16.981], [9.939, 0.798, 22.142], [4.688, 0.756, 24.095], [2.934, 3.525, 22.338], [6.12, 7.653, 19.505], [7.951, 4.446, 15.824], [4.688, 9.886, 22.624], [4.619, -0.377, 20.542], [1.185, 3.196, 24.156], [2.841, 5.811, 15.071], [9.821, 10.015, 15.034], [6.437, 6.048, 22.146], [2.936, 7.302, 23.728], [6.151, 4.905, 18.139], [2.936, 2.049, 23.723], [5.054, 3.169, 17.791], [9.937, 2.052, 23.724], [1.112, 1.328, 18.744], [8.724, 6.025, 16.946], [1.182, 8.449, 24.15], [1.186, 4.636, 22.631], [9.828, 4.144, 19.837], [1.629, 9.228, 16.668], [2.939, 0.802, 22.136], [5.899, -0.284, 14.824], [3.03, 5.31, 19.776], [4.682, 3.196, 24.152], [6.616, 5.788, 19.867], [0.517, 0.41, 16.944], [9.94, 3.521, 22.337], [8.18, 0.759, 24.093], [1.219, 4.586, 20.404], [1.193, 6.008, 24.1], [1.185, 9.888, 22.623], [3.299, 7.083, 19.092], [2.941, 6.052, 22.144], [2.935, 8.776, 22.341], [9.936, 6.048, 22.146], [8.188, 6.008, 24.102], [8.078, 4.616, 20.572], [6.283, 0.887, 19.888], [6.435, 0.798, 22.137], [4.688, 8.446, 24.149], [6.438, 7.3, 23.728], [4.528, 2.023, 19.528], [8.096, -0.294, 20.414], [9.937, 7.304, 23.725], [4.812, 4.883, 20.503], [3.201, 9.339, 14.52], [6.435, 2.051, 23.721], [8.188, 4.638, 22.628], [4.687, 6.005, 24.106], [3.363, 4.213, 18.142], [9.35, 2.296, 19.765], [4.87, 1.397, 16.62], [2.772, 3.362, 14.896], [8.422, 6.615, 18.853], [7.205, 1.999, 15.399], [6.927, 2.254, 18.367], [3.641, 7.105, 12.344], [7.915, 8.737, 14.156], [9.886, 1.977, 16.146], [2.172, 1.299, 16.176], [4.522, 8.55, 17.009], [5.85, 6.851, 11.075], [5.908, 6.711, 13.857], [10.023, 1.423, 13.587], [3.933, 0.085, 12.758], [5.062, 3.953, 15.844], [1.228, 7.734, 14.818], [7.86, 8.723, 18.436], [4.882, 6.375, 16.19], [7.523, 7.611, 16.397], [6.74, 3.798, 14.038]]}, "run_times": ["melt and quench of 2 cells with the learned potential PET-MAD, 64 runs (164 atoms): 2,298 to 8,428 s each on 4 vCPUs (AMD EPYC, Intel Xeon).", "r²SCAN relaxation, 128 runs (164 atoms): 363 to 3,059 s each on 16 vCPUs (AMD EPYC, Intel Xeon).", "HSE06 single point, 4 runs (164 atoms): 1,008 to 1,417 s each on 16 vCPUs (AMD EPYC, Intel Xeon)."]}